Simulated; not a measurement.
{"formula": "YPd5Al2", "space_group": "I4/mmm", "property": "orbital make-up of the electronic states", "method": {"name": "r²SCAN, with Löwdin's projections of the states", "program": "our DFT code", "known_error": "In our tests on 61 crystals, our DFT code and VASP agreed within 0.05 eV on a centre and 1 point on a share nine times in ten, but another choice of orbitals often changes a share by 10 to 60% of itself, and typically moves a centre by 0.1 eV, or by 0.3 for an early metal's d and 0.7 for a metal's p."}, "notes": ["Our DFT code projects the states on free atoms' orbitals, made orthogonal by Löwdin's method, and our own script averages over energy, so counts and shares are approximate.", "A shell's centre is the mean energy of the middle 80% of its filled states, over all its element's atoms, and its marks are the means around their 10% and 90% points. Its count includes its share of the bonds, so a formally empty shell has one too.", "Energies are from the Fermi level, and states are counted down to −12 eV, or −17 for Y 4d and Al 3p. A shell may have gaps between its marks, so its centre is a mean and needn't be a level. Weight in a distant band can pull a mark far out, and the centre too.", "Densities of states are of both spins, and are converged to about 5%, except beside narrow peaks and in dips. Those at the Fermi level are averaged over about 0.1 eV, so beside a steep edge they take in its tail.", "The rest of the states lies in shells that aren't named, such as most elements' outer s, or in no orbital, as between the atoms. Most metals' empty p shells aren't projected on, so their neighbours' counts and shares take in part of that weight.", "The d shell of Y is wide enough to take in part of the neighbours' states, so its weight in the filled states and at the Fermi level can be too high."], "values": {"filled_shells": {"Y 4d": {"electrons_per_atom": 2.0, "centre_eV": -2.85, "lower_mark_eV": -4.9, "upper_mark_eV": -0.5}, "Pd 4d": {"electrons_per_atom": 9.3, "centre_eV": -3.44, "lower_mark_eV": -5.1, "upper_mark_eV": -1.9}, "Al 3p": {"electrons_per_atom": 2.2, "centre_eV": -4.17, "lower_mark_eV": -7.6, "upper_mark_eV": -0.6}}, "states_at_the_fermi_level_per_eV_per_atom": 0.24, "mean_states_per_eV_per_atom_in_ranges_from_the_fermi_level": {"−1.5 to 0 eV": 0.38, "−0.3 to 0 eV": 0.32, "0 to 0.3 eV": 0.21, "0 to 1.5 eV": 0.27}, "shares_at_the_fermi_level_percent": {"Pd 4d": 38, "Al 3p": 28, "Y 4d": 13, "the rest": 21}, "states_at_the_fermi_level_per_eV_per_atom_of_its_element": {"Y 4d": 0.24, "Pd 4d": 0.15, "Al 3p": 0.27}}, "structure": {"cell": {"a": 4.111, "c": 14.867}, "sites": [["Y", "2a", 0, 0, 0], ["Pd", "2b", 0, 0, 0.5], ["Pd", "8g", 0, 0.5, 0.1448], ["Al", "4e", 0, 0, 0.2533]], "relaxed_in": "r²SCAN", "starting_structure": "a calculated one from the Materials Project"}, "ground_state": {"method": "r²SCAN", "program": "our DFT code", "energy_above_hull_meV_per_atom": 0, "magnetic_order": "none"}, "notes_on_the_results": {"notes": ["Within 1.5 eV of the Fermi level the density of states, per eV and atom and averaged over about 0.1 eV, is highest (0.85) at the lower end of that range. Within 1.5 eV of the Fermi level it is lowest (0.20) at +0.25 eV."]}, "run_times": {"this_property": ["Our DFT code, r²SCAN single point with density of states (8 atoms, 9×9×9 k-mesh, 17×17×17 k-mesh for the density of states): 19 s on 16 vCPUs (AMD EPYC)."]}}